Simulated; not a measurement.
{"formula": "Sr5Zn4In", "space_group": "P4/mmm", "property": "electric field gradients and quadrupole couplings", "method": {"name": "r²SCAN", "program": "dft", "known_error": "In our tests on 74 crystals, 83 quadrupole couplings of various elements lay typically 10% from the measured ones, and within 25% four times in five, though small ones can be far off."}, "notes": ["The gradients are for atoms at rest. Vzz is the tensor's principal value of largest size. A coupling is the size of eQVzz/h, for the isotope's tabulated quadrupole moment Q (Stone, IAEA, INDC(NDS)-0833, 2021). A site's number counts its element's sites in the structure's order.", "Spin–orbit coupling is left out, which can move the gradients at and beside In. In our tests it moved some heavy elements' by next to nothing, and Bi's in Bi₂Se₃ by over half."], "caution": "Some of these results are doubtful; see the notes after them.", "structure": {"cell": {"a": 3.908, "c": 19.739}, "sites": [["Sr", "1a", 0, 0, 0], ["Sr", "2g", 0, 0, 0.1966], ["Sr", "2g", 0, 0, 0.3922], ["Zn", "2h", 0.5, 0.5, 0.0972], ["Zn", "2h", 0.5, 0.5, 0.2948], ["In", "1d", 0.5, 0.5, 0.5]], "relaxed_in": "r²SCAN", "starting_structure": "a calculated one from the Alexandria database"}, "values": {"sites": {"Sr1": {"Vzz_1e21_V_per_m2": -0.23, "asymmetry": 0.0, "isotope": "87Sr", "quadrupole_coupling_size_MHz": 1.71, "highest_NQR_line_MHz": 0.284}, "Sr2": {"Vzz_1e21_V_per_m2": -0.63, "asymmetry": 0.0, "isotope": "87Sr", "quadrupole_coupling_size_MHz": 4.68, "highest_NQR_line_MHz": 0.78}, "Sr3": {"Vzz_1e21_V_per_m2": null}, "Zn1": {"Vzz_1e21_V_per_m2": 0.15, "asymmetry": 0.0, "isotope": "67Zn", "quadrupole_coupling_size_MHz": 0.447, "highest_NQR_line_MHz": 0.134}, "Zn2": {"Vzz_1e21_V_per_m2": 1.13, "asymmetry": 0.0, "isotope": "67Zn", "quadrupole_coupling_size_MHz": 3.33, "highest_NQR_line_MHz": 0.999}, "In": {"Vzz_1e21_V_per_m2": -7.12, "asymmetry": 0.0, "Vzz_axis": "along c", "isotope": "115In", "quadrupole_coupling_size_MHz": 133, "highest_NQR_line_MHz": 22.2}}}, "ground_state": {"method": "r²SCAN", "program": "dft", "energy_above_hull_meV_per_atom": 51, "magnetic_order": "none"}, "notes_on_the_results": {"notes": ["In 10²¹ V/m², Vzz comes out as −0.03 (asymmetry 0.00) at Sr3. That isn't given as a value, since it changes much with the k-points.", "By Löwdin's projections, In's p orbital along the axis of Vzz holds 0.89 electrons, and the two across it 0.68 each on average. These counts move charge from anions to cations, so they compare only between sites with like neighbours, and to about 0.03 electron. In our tests such counts followed large changes of a gradient, but not always those of about 10%.", "At Sr1, Sr2, Zn1 and Zn2, a coarser mesh of k-points may change the gradient by up to a quarter, or by 0.04 × 10²¹ V/m² where it is small."]}, "run_times": {"this_property": ["r²SCAN single point with electric field gradients, 2 runs (10 atoms): 11 s (676 k-points) and 25 s (1,350 k-points) on 16 vCPUs (AMD EPYC).", "r²SCAN single point (10 atoms, 324 k-points): 27 s on 4 vCPUs (AMD EPYC).", "Together these used 11 vCPU-minutes."]}}